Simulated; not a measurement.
{"formula": "Rb5GaCl6", "space_group": "C2/m", "property": "Bader charges", "method": {"name": "r²SCAN+rVV10, with Bader's analysis of the density", "program": "our DFT code", "known_error": "In our tests on over 100 crystals, our DFT code's and VASP's mean charges of an element differed by 0.01 e in the median, and by about 0.3 e at most, in perchlorates, where our DFT code's match a calculation with all the electrons."}, "notes": ["A Bader charge is not an oxidation state: in a salt it's usually smaller, and in an alloy it also counts how the atoms share the space.", "Our own script averages the atoms' charges, and gives any maximum of the density on a bond between two like atoms of a non-metal or metalloid to those atoms.", "The remaining notes are on the crystal's structure and ground state.", "The gap of a halide in r²SCAN+rVV10 is typically 25 to 35% too narrow, by our tests."], "structure": {"cell": {"a": 7.908, "b": 13.697, "c": 7.904, "beta": 109.5}, "sites": [["Rb", "2a", 0, 0, 0], ["Rb", "4g", 0, 0.3316, 0], ["Rb", "4h", 0, 0.1663, 0.5], ["Ga", "2d", 0, 0.5, 0.5], ["Cl", "4i", 0.2613, 0, 0.7427], ["Cl", "8j", 0.241, 0.3397, 0.7424]], "relaxed_in": "r²SCAN+rVV10", "starting_structure": "a calculated one from the Alexandria database"}, "values": {"mean_charges_e": {"Rb": 0.85, "Ga": 0.73, "Cl": -0.83}, "mean_basin_volumes_Å3": {"Rb": 28.5, "Ga": 26.5, "Cl": 38.3}}, "ground_state": {"method": "r²SCAN+rVV10", "program": "our DFT code", "energy_above_hull_meV_per_atom": 73, "magnetic_order": "none"}, "run_times": {"this_property": ["Our DFT code, r²SCAN+rVV10 single point with Bader charges (12 atoms, 96 k-points): 16 s on 16 vCPUs (Intel Xeon)."]}}